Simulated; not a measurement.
{"reaction": "[La(NHMe)3]2 → 2 La(NHMe)3", "what": "Splitting the dimer of tris(methylamido)lanthanum, in the gas", "ligands": {"NHMe": "methylamido"}, "about": "Each species is calculated as one uncharged molecule in vacuum, in its lowest form found, whatever its form in a real solid, liquid or vapour. Molecules are chosen to fill series, and some have never been made.", "series": ["Splitting the dimer of M(NHMe)3, in the gas", "Splitting the dimer of LaZ3, in the gas"], "method": {"program": "The DFT code, in Gaussian basis sets, with all electrons and scalar relativity (X2C).", "structures": "Shapes, conformers and spins were searched with the learned potential OrbMol-v2. The lowest few of each spin were then relaxed in PBE0-D3(BJ), which also gave the harmonic vibrations. That used x2c-TZVPPall on C and H, and the energies' basis on other atoms.", "energies": "Single points on those structures, each with a search for lower electronic states, in x2c-TZVPPall (quadruple zeta from K on) with added diffuse functions, and with no counterpoise correction. Open shells are unrestricted, and so is a singlet where that lowers it. Each species has the spin that is lowest in ωB97M-V, which is the main method. ωB97M(2) is a double hybrid.", "CCSD(T)": "On restricted Hartree–Fock orbitals, in x2c-TZVPPall, plus MP2's change on going to x2c-QZVPPall with added diffuse functions. Hf to Hg instead have cc-pwCVTZ-PP and cc-pwCVQZ-PP, with core potentials. The valence is correlated, with any shells just under it, and the rest is frozen. It isn't extrapolated to a complete basis.", "thermal_terms": "An ideal gas at 1 bar, of rigid rotors with PBE0-D3(BJ)'s unscaled harmonic vibrations. The entropy of modes under about 100 cm⁻¹ is damped by Grimme's formula. Only one conformer counts, so entropies and free energies of floppy molecules are rough. All the methods share these terms, and the spin–orbit shift.", "charges_and_bond_orders": "Intrinsic charges and spin populations come from the DFT code's own form of intrinsic atomic orbitals, and bond orders are Wiberg–Mayer indices in similar orbitals.", "spin_orbit_coupling": "Its shift is that of self-consistent two-component PBE0, in a triple-zeta basis with spin–orbit core potentials on heavy atoms. A light degenerate radical has its first-order lowering instead, and a free F, Cl or Br atom has its hydride's shift plus that lowering (an atom's from the DFT code's built-in PBE atom)."}, "check_against_measurements": "This reaction counts as unchecked, as the check had too few cases like it. On 20 measured enthalpies of splitting dimers (halides of Li, Na, K, Al, Ga, In, Sn and Fe, and Al2Me6), ωB97M-V is off by a mean of 5 kJ/mol (3.1%), and passes the marks that were set beforehand.", "check_of_the_search": "Of 139 random reactions that were searched again, with 2.5 times the effort and other random starts, 0 of 263 species and 2 of 32 saddles came out over 4 kJ/mol lower. The largest fall in a barrier was 41 kJ/mol (13%). The reaction enthalpies moved by a mean of 0.1 kJ/mol (0.04%). That leaves out 1 whose repeat hadn't ended.", "products_less_reactants": {"enthalpy_at_298_K_kJ_per_mol": {"ωB97M-V": 198.6, "PBE0-D3(BJ)": 194.4, "r²SCAN-D4": 183.9, "ωB97M(2)": 203.4, "CCSD(T)": 208.8}, "agreement": "The 5 values agree on its sign. They span 25 kJ/mol, or 13% of ωB97M-V's.", "its_parts_kJ_per_mol": {"ωB97M-V electronic energy": 202.9, "spin–orbit shift": -0.2, "PBE0-D3(BJ) zero-point energy": -0.3, "heating to 298 K": -3.8}, "PBE0-D3(BJ)_entropy_at_298_K_J_per_mol_K": 160, "ωB97M-V_Gibbs_energy_at_1_bar_kJ_per_mol": {"298 K": 151, "500 K": 114, "700 K": 78}, "D3(BJ)_dispersion's_part_of_PBE0's_value_kJ_per_mol": 35.6}, "ceilings_on_the_rate": {"method": "A rough ceiling, as no path was searched: the equilibrium constant, times the rate at which the two products would rejoin if every collision of hard spheres 5 Å across did so, and at most kT/h. A barrier to rejoining, a change of spin or the need to line up makes the real rate lower, perhaps by powers of ten. It's the forward rate alone, in the high-pressure limit, so a small molecule at a reactor's pressure can be far slower, and a surface far faster. The rates aren't checked against measurements, and an error of 10 kJ/mol changes one 8-fold at 300 °C. The methods share their entropies, whose error can be tenfold too, and isn't in the spread.", "200 °C": {"log10_of_the_rate_per_s": {"ωB97M-V": -3.9, "PBE0-D3(BJ)": -3.4, "r²SCAN-D4": -2.3, "ωB97M(2)": -4.4, "CCSD(T)": -5.0}, "spread_across_methods_in_powers_of_ten": 2.8, "in_ωB97M-V": {"set_by": "the products' parting", "ΔH_kJ_per_mol": 196, "log10_of_the_prefactor_of_exp(−ΔH/RT)_per_s": 17.7}}, "300 °C": {"log10_of_the_rate_per_s": {"ωB97M-V": 0.0, "PBE0-D3(BJ)": 0.4, "r²SCAN-D4": 1.4, "ωB97M(2)": -0.4, "CCSD(T)": -0.9}, "spread_across_methods_in_powers_of_ten": 2.3, "in_ωB97M-V": {"set_by": "the products' parting", "ΔH_kJ_per_mol": 194, "log10_of_the_prefactor_of_exp(−ΔH/RT)_per_s": 17.7}}, "400 °C": {"log10_of_the_rate_per_s": {"ωB97M-V": 2.8, "PBE0-D3(BJ)": 3.1, "r²SCAN-D4": 3.9, "ωB97M(2)": 2.4, "CCSD(T)": 2.0}, "spread_across_methods_in_powers_of_ten": 1.9, "in_ωB97M-V": {"set_by": "the products' parting", "ΔH_kJ_per_mol": 192, "log10_of_the_prefactor_of_exp(−ΔH/RT)_per_s": 17.7}}}, "species": [{"species": "[La(NHMe)3]2", "name": "tris(methylamido)lanthanum dimer", "formula": "C6H24La2N6", "spin": "singlet", "starts_relaxed": {"by the learned potential": 88, "by DFT, until clearly higher": 4}, "in_PBE0-D3(BJ)": {"bonds_to_the_centre": [{"ligand": "NHMe", "count": 4, "distances_Å": {"La–N": 2.273}, "bond_order": 0.99, "relaxed_force_constant_N_per_m": 183, "ligand's_intrinsic_charge_e": -0.38}, {"ligand": "NHMe", "count": 2, "binds": "bridging", "distances_Å": {"La–N": [2.532, 2.534]}, "sum_of_those_bonds'_orders": 1.0, "ligand's_intrinsic_charge_e": -0.39}], "angles_degrees": {"N–La–N": [79, 110, 111, 113, 123]}, "distance_between_the_centres_Å": 3.896, "bond_order_between_the_centres": 0.04, "centre's_charge_e": {"intrinsic": 1.15, "Bader": 2.05}, "dipole_moment_D": 0.01, "highest_filled_level_eV": -5.46, "orbital_gap_eV": 4.78, "zero_point_energy_kJ_per_mol": 825.0, "entropy_at_298_K_J_per_mol_K": 764, "strongest_harmonic_infrared_bands_[cm⁻¹,km/mol]": [[325, 263], [450, 822], [1098, 256], [2946, 320], [2990, 497]], "atoms_Å": "La 0.000 0.000 0.000; C 2.249 0.649 -2.138; N 0.893 1.028 -1.820; H 2.978 1.469 -2.061; H 2.598 -0.120 -1.428; H 2.369 0.198 -3.133; H 0.551 1.717 -2.477; C -2.554 -0.383 1.857; N -2.150 0.322 0.665; H -2.874 0.271 2.681; H -3.352 -1.121 1.697; H -1.701 -0.958 2.258; H -2.917 0.871 0.297; C 2.678 1.056 1.820; N 1.568 0.115 1.985; H 2.361 2.105 1.769; H 3.206 0.849 0.883; H 3.432 0.996 2.617; H 1.061 0.368 2.830; La 2.303 -2.306 2.136; C 0.051 -2.968 4.273; N 1.409 -3.336 3.954; H -0.672 -3.793 4.196; H -0.305 -2.201 3.564; H -0.072 -2.519 5.269; H 1.755 -4.027 4.608; C 4.866 -1.913 0.284; N 4.454 -2.624 1.471; H 5.188 -2.562 -0.542; H 5.668 -1.179 0.454; H 4.019 -1.331 -0.116; H 5.218 -3.178 1.838; C -0.375 -3.362 0.319; N 0.734 -2.421 0.153; H -0.055 -4.410 0.387; H -0.914 -3.145 1.246; H -1.120 -3.316 -0.488; H 1.249 -2.681 -0.685"}}, {"species": "La(NHMe)3", "name": "tris(methylamido)lanthanum", "formula": "C3H12LaN3", "spin": "singlet", "starts_relaxed": {"by the learned potential": 32, "by DFT, until clearly higher": 2}, "in_PBE0-D3(BJ)": {"bonds_to_the_centre": [{"ligand": "NHMe", "count": 3, "distances_Å": {"La–N": 2.27}, "bond_order": 1.01, "relaxed_force_constant_N_per_m": 186, "ligand's_intrinsic_charge_e": -0.38}], "angles_degrees": {"N–La–N": [120]}, "centre's_charge_e": {"intrinsic": 1.13, "Bader": 2.02}, "dipole_moment_D": 0.01, "highest_filled_level_eV": -5.52, "orbital_gap_eV": 4.56, "zero_point_energy_kJ_per_mol": 412.3, "entropy_at_298_K_J_per_mol_K": 462, "strongest_harmonic_infrared_bands_[cm⁻¹,km/mol]": [[458, 434], [500, 327], [1094, 228], [2954, 294], [3001, 458]], "atoms_Å": "La 0.000 0.000 0.000; C 2.569 -1.902 -0.225; N 1.292 -1.812 0.448; H 2.668 -2.780 -0.878; H 2.706 -1.027 -0.881; H 3.433 -1.903 0.454; H 1.154 -2.611 1.054; C -0.138 2.714 -1.697; N 0.730 1.582 -1.455; H 0.297 3.680 -1.406; H -1.060 2.611 -1.101; H -0.467 2.807 -2.741; H 1.581 1.665 -1.997; C -2.425 -0.809 1.928; N -2.018 0.233 1.012; H -1.641 -1.582 1.985; H -3.340 -1.336 1.626; H -2.575 -0.463 2.960; H -2.730 0.950 0.952"}}], "notes_on_the_results": {"remarks": ["The dimer is bridged by 2 NHMe."]}, "run_times": ["search over shapes, conformers and spins, with the learned potential OrbMol-v2, 2 runs (19 to 38 atoms): 141 to 1,302 s each on 4 vCPUs (AMD EPYC).", "PBE0-D3(BJ) relaxations and vibrations, in the DFT code (38 atoms): 6,031 s on 16 vCPUs (AMD EPYC).", "single points in four functionals, with PBE0's charges and bond orders, in the DFT code (38 atoms): 487 s on 16 vCPUs (AMD EPYC).", "PBE0-D3(BJ) relaxations and vibrations, in the DFT code (19 atoms): 518 s on 8 vCPUs (AMD EPYC).", "single points in four functionals, with PBE0's charges and bond orders, in the DFT code (19 atoms): 220 s on 8 vCPUs (AMD EPYC).", "PBE0 single points without and with spin–orbit coupling, in the DFT code (38 atoms): 49 s on 16 vCPUs (Intel Xeon).", "CCSD(T) in a triple-zeta basis, and MP2 in a quadruple-zeta one, in the DFT code (38 atoms): 208 s on one H200.", "PBE0 single points without and with spin–orbit coupling, in the DFT code (19 atoms): 16 s on 8 vCPUs (AMD EPYC).", "CCSD(T) in a triple-zeta basis, and MP2 in a quadruple-zeta one, in the DFT code (19 atoms): 437 s on 32 vCPUs (AMD EPYC)."]}